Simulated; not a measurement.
{"formula": "Fe5O8", "space_group": "C2/m", "property": "orbital make-up of the electronic states", "method": {"name": "r²SCAN+U (U = 2.5 eV on Fe), with Löwdin's projections of the states", "program": "our DFT code", "known_error": "In our tests on eleven compounds of Cr to Ni, VASP's U, which acts on other orbitals than our DFT code's, gave the d states 1 to 9 points more of the valence edge, in one made the lowest empty state another band's, and moved the d states' centre up by up to 0.4 eV and the anion's p down by up to 0.6 in the five where those were compared, while another choice of orbitals often changes a share by 10 to 60% of itself."}, "notes": ["Our DFT code projects the states on free atoms' orbitals, made orthogonal by Löwdin's method, and our own script averages over energy, so counts and shares are approximate.", "A shell's centre is the mean energy of the middle 80% of its filled states, over all its element's atoms, and its marks are the means around their 10% and 90% points. Its count includes its share of the bonds, so a formally empty shell has one too.", "What a shell has below the lowest energy that is counted, as in the 2s bands of N, O and F, is left out, so its count can be short.", "Energies are from the valence-band top, and states are counted down to −12 eV. A shell may have gaps between its marks, so its centre is a mean and needn't be a level. Weight in a distant band can pull a mark far out, and the centre too.", "The U lowers the filled states of the shell that it acts on and raises the empty ones, so these figures depend on its size.", "The shares of the highest filled and the lowest empty state are means over any states that are degenerate with them. Those within 0.3 eV can differ, since a flatter band nearby can outweigh that state.", "The rest of the states lies in shells that aren't named, such as most elements' outer s, or in no orbital, as between the atoms. Most metals' empty p shells aren't projected on, so their neighbours' counts and shares take in part of that weight.", "The remaining notes are on the crystal's structure and ground state.", "In our tests on oxides, the gap in r²SCAN with a U missed measured ones by 0.5 eV on average, and was about as often too wide as too narrow.", "r²SCAN+U can choose the wrong magnetic order, or give one to a crystal that really has none."], "caution": "The crystal's structure or ground state is in some doubt; see the notes after the results.", "values": {"filled_shells": {"Fe 3d": {"electrons_per_atom": 5.7, "centre_eV": -5.97, "lower_mark_eV": -7.5, "upper_mark_eV": -2.2}, "O 2p": {"electrons_per_atom": 5.1, "centre_eV": -3.34, "lower_mark_eV": -6.5, "upper_mark_eV": -1.1}}, "shares_within_0.3_eV_of_the_valence_band_top_percent": {"O 2p": 74, "Fe 3d": 24, "the rest": 1}, "shares_within_0.3_eV_of_the_conduction_band_bottom_percent": {"O 2p": 61, "Fe 3d": 34, "the rest": 5}, "shares_of_the_highest_filled_state_percent": {"O 2p": 74, "Fe 3d": 25, "the rest": 1}, "shares_of_the_lowest_empty_state_percent": {"O 2p": 54, "Fe 3d": 39, "the rest": 8}, "other_spins_edge_below_the_valence_band_top_eV": 0.32, "other_spins_edge_above_the_conduction_band_bottom_eV": 1.06, "top_and_bottom_have_opposite_spins": false}, "structure": {"cell": {"a": 9.654, "b": 5.815, "c": 5.033, "beta": 96.66}, "sites": [["Fe", "2a", 0, 0, 0], ["Fe", "4h", 0, 0.2582, 0.5], ["Fe", "4i", 0.2924, 0, 0.9339], ["O", "4i", 0.0996, 0, 0.3271], ["O", "4i", 0.3918, 0, 0.6438], ["O", "8j", 0.1285, 0.2293, 0.8576]], "relaxed_in": "r²SCAN+U (U = 2.5 eV on Fe)", "starting_structure": "a guess, made by putting other elements into another crystal's structure, and relaxing or resizing it with learned potentials"}, "ground_state": {"method": "r²SCAN+U", "program": "our DFT code", "energy_above_hull_meV_per_atom": 83, "magnetic_order": "ferrimagnetic"}, "notes_on_the_results": {"notes": ["The remaining notes are on the crystal's structure and ground state.", "The crystal's relaxation moved far from the starting structure.", "Another structure of this formula, one from the Materials Project in space group P4_332, lies 8 meV per atom below the crystal.", "The electrons with a U may settle in several states, and this is the lowest that a search found in this cell."]}, "run_times": {"this_property": ["Our DFT code, r²SCAN+U single point with density of states (13 atoms, 6×6×6 k-mesh, 11×11×11 k-mesh for the density of states, spin-polarised): 62 s on 16 vCPUs (AMD EPYC)."]}}